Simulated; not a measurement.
{"material": "amorphous Ta₅₃Si₂₁Al₁₃Ti₁₃ oxide", "family": "optical oxide films and glasses", "design": {"base": "Ta", "second": "Al", "second_percent": 13, "third": "Ti", "third_percent": 13, "fourth": "Si", "fourth_percent": 21}, "nominal_atomic_percent": {"Al": 4.06, "O": 68.75, "Si": 6.56, "Ta": 16.56, "Ti": 4.06}, "method": "One cell of this glass, which learned potentials quenched from the melt and DFT then relaxed. One cell's values scatter about the glass's. Springs kept the hot anions from pairing. So fast a quench leaves more disorder than a real glass has, and the composition may really crystallise or unmix. VASP then calculated the cells in r²SCAN+rVV10 at one k-point, without spin. A learned potential proposes how the ions follow a strain or a field, and directions in which it slides are pinned. That can leave one cell's modulus a fifth too high. The moduli are Voigt's averages, an upper bound. Neighbours are counted within 1.32 times the cation's usual distance to its three nearest anions, and their means are over the cations. The mean bond length averages each kind of bond's median. The formation energy is from the elements' crystals and molecules, with no correction. The electrons' responses are plain r²SCAN's. The spectrum is of independent electrons on a finer mesh, with the empty bands raised by HSE06's shift. Tauc's line is fitted where α is 30,000 to 200,000 per cm, and no gap is given where it ends well below the cells' lowest transitions. The index is at 633 nm, from ε∞ in a finite field, with that spectrum's dispersion.", "check_against_measurements": {"summary": "Against measurements on dense films and bulk glasses of oxides and oxynitrides, this method's mean error, and its root-mean-square error in a change, were: density 1% low and 5% (45 cases); Young's modulus 18% low and 21% (29 cases); index 1% high and 3% (34 cases); dielectric constant κ 3% low and 37% (76 cases); Tauc gap 13% low and 23% (31 cases, and 1 with no value). Over amorphous materials of all sorts, they were 1% high and 2% for 50 bond lengths, and 1% high and 13% for 53 coordination numbers. No formation energy or thermal conductivity was compared.", "properties": {"density": {"bar": "met", "least_change_taken_as_resolved": "12%"}, "Young's modulus": {"bar": "missed, with an error in a change of 21% (23% among films), against a bar of 11% and 64% for predicting no change", "least_change_taken_as_resolved": "26%"}, "refractive index": {"bar": "missed, with an error in a change of 4.1% among films, against a bar of 3.5% and 19% for predicting no change", "least_change_taken_as_resolved": "7%"}, "dielectric constant κ": {"bar": "missed, with an error in a change of 37% (45% among films), against a bar of 15% and 90% for predicting no change", "least_change_taken_as_resolved": "57%"}, "Tauc gap": {"bar": "missed, with an error in a change of 23%, against a bar of 9% and 39% for predicting no change", "least_change_taken_as_resolved": "26%"}, "mean bond length": {"bar": "missed, with an error in a change of 2.7% among films, against a bar of 2% and 22% for predicting no change", "least_change_taken_as_resolved": "4%"}, "mean coordination number": {"bar": "missed, with an error in a change of 13% (15% among films), against a bar of 10% and 69% for predicting no change", "least_change_taken_as_resolved": "17%"}}}, "atoms_in_the_cell": {"Al": 4, "O": 68, "Si": 7, "Ta": 16, "Ti": 4}, "density_g_per_cm3": 5.625, "youngs_modulus_gpa": 89.883, "mean_coordination": 4.903, "mean_bond_length_angstrom": 1.866, "formation_energy_ev_per_atom": -3.034, "static_dielectric_constant": 11.229, "refractive_index": 1.939, "tauc_gap_ev": 4.757, "bulk_modulus_gpa": 69.328, "shear_modulus_gpa": 35.004, "electronic_dielectric_constant": 3.63, "hse06_gap_between_levels_at_gamma_ev": 4.657, "failures": [], "structure_from_the_learned_potential": {"cubic_cell_side_angstrom": 10.987, "positions_angstrom": {"Al": [[2.69, 4.733, 10.027], [0.083, 2.967, 10.525], [7.241, 1.099, 3.345], [1.378, 6.799, 0.584]], "O": [[3.483, 4.354, 3.25], [0.737, 6.604, 4.479], [9.924, 8.151, 5.985], [4.163, 2.182, 4.709], [10.359, 4.026, 0.797], [9.717, 9.784, 0.858], [8.199, 0.859, 1.861], [10.805, 2.071, 6.546], [6.562, 4.172, 8.028], [9.319, 4.585, 3.522], [5.743, 4.218, 4.766], [10.513, 7.671, 8.565], [1.514, 10.034, 9.88], [4.579, 9.62, 1.103], [4.854, 8.778, 4.076], [1.842, 3.433, 10.945], [4.918, 7.063, 1.862], [2.385, 2.967, 6.858], [1.224, 5.517, 1.87], [1.843, 1.007, 5.042], [3.254, 0.032, 2.838], [3.678, 8.004, 7.105], [3.364, 0.67, 10.611], [3.518, 5.157, 8.574], [10.663, 7.141, 0.667], [0.449, 0.444, 1.362], [7.387, 8.526, 5.01], [2.813, 7.716, 0.277], [9.784, 7.3, 2.945], [5.922, 9.629, 6.839], [7.44, 8.572, 2.175], [7.306, 6.614, 8.503], [5.585, 1.224, 2.74], [9.644, 10.225, 9.335], [0.365, 10.285, 7.166], [7.059, 0.118, 4.761], [0.415, 5.652, 6.937], [2.483, 0.879, 8.046], [0.361, 3.758, 8.858], [7.616, 1.62, 8.961], [8.042, 5.387, 6.198], [7.063, 6.112, 3.722], [3.567, 5.096, 0.549], [0.653, 1.458, 9.609], [3.661, 10.412, 5.977], [5.706, 4.452, 1.932], [4.022, 9.987, 8.667], [5.549, 6.14, 6.61], [6.024, 1.034, 0.217], [8.419, 10.227, 6.825], [7.551, 3.638, 10.899], [8.158, 7.791, 10.602], [1.173, 2.696, 2.848], [8.469, 5.911, 1.18], [9.968, 9.83, 3.533], [1.382, 9.233, 4.644], [9.667, 1.672, 10.83], [1.357, 5.949, 9.975], [9.983, 1.478, 3.794], [5.157, 1.666, 7.145], [0.712, 4.061, 4.919], [3.771, 2.431, 1.674], [9.291, 5.226, 9.413], [2.768, 8.372, 2.691], [5.891, 5.899, 10.717], [2.769, 5.61, 5.788], [7.838, 2.797, 5.985], [7.226, 2.861, 3.433]], "Si": [[6.902, 5.646, 7.31], [7.188, 9.925, 5.843], [3.776, 8.25, 1.429], [1.189, 5.469, 5.503], [2.818, 10.868, 9.306], [5.033, 5.592, 1.051], [4.358, 9.459, 7.172]], "Ta": [[7.739, 6.003, 10.314], [2.313, 3.77, 1.923], [10.738, 8.262, 4.37], [6.462, 7.849, 3.539], [4.446, 0.59, 1.195], [10.917, 10.894, 10.532], [5.1, 3.159, 3.275], [10.888, 5.873, 8.706], [3.113, 9.69, 4.057], [10.108, 5.404, 2.008], [0.447, 2.199, 4.691], [7.643, 4.428, 4.564], [3.395, 1.5, 6.222], [9.954, 9.359, 7.614], [6.833, 2.428, 7.459], [7.751, 1.875, 10.9]], "Ti": [[0.98, 2.255, 7.881], [3.829, 6.176, 7.115], [9.068, 8.127, 1.196], [9.931, 0.2, 2.365]]}}, "structure_relaxed_by_dft": {"cubic_cell_side_angstrom": 10.976, "positions_angstrom": {"Al": [[2.696, 4.731, 10.013], [0.067, 2.935, 10.501], [7.229, 1.058, 3.364], [1.311, 6.776, 0.559]], "O": [[3.491, 4.366, 3.221], [0.701, 6.545, 4.448], [9.911, 8.098, 6.01], [4.212, 2.181, 4.677], [10.294, 4.044, 0.699], [9.735, 9.792, 0.868], [8.225, 0.751, 1.93], [10.813, 1.932, 6.555], [6.629, 4.29, 8.081], [9.237, 4.592, 3.421], [5.738, 4.254, 4.716], [10.491, 7.644, 8.584], [1.579, 10.033, 9.866], [4.513, 9.571, 1.067], [4.795, 8.809, 4.109], [1.821, 3.432, 10.909], [4.87, 7.06, 1.882], [2.318, 2.938, 6.721], [1.166, 5.486, 1.828], [1.936, 0.893, 4.981], [3.28, 0.049, 2.8], [3.662, 7.997, 7.09], [3.391, 0.747, 10.572], [3.497, 5.118, 8.534], [10.6, 7.155, 0.617], [0.559, 0.322, 1.424], [7.377, 8.514, 5.011], [2.754, 7.673, 0.312], [9.754, 7.288, 2.913], [5.955, 9.585, 6.878], [7.396, 8.616, 2.197], [7.256, 6.84, 8.359], [5.61, 1.217, 2.676], [9.681, 10.216, 9.347], [0.445, 10.199, 7.168], [7.026, 0.125, 4.803], [0.411, 5.656, 6.945], [2.52, 0.922, 8.026], [0.235, 3.736, 8.831], [7.694, 1.64, 8.929], [8.028, 5.467, 6.158], [7.03, 6.144, 3.71], [3.602, 5.075, 0.522], [0.683, 1.446, 9.587], [3.714, 10.428, 6.007], [5.74, 4.483, 1.927], [4.05, 9.99, 8.667], [5.493, 6.115, 6.56], [6.07, 0.716, 0.191], [8.46, 10.208, 6.819], [7.447, 3.26, 0.214], [8.095, 8.101, 10.577], [1.227, 2.674, 2.877], [8.409, 6.019, 1.049], [9.921, 9.779, 3.538], [1.346, 9.205, 4.68], [9.768, 1.584, 10.926], [1.328, 5.904, 9.955], [10.049, 1.442, 3.832], [5.167, 1.785, 7.175], [0.589, 4.023, 4.95], [3.806, 2.441, 1.639], [9.146, 5.324, 9.401], [2.716, 8.415, 2.732], [5.914, 5.973, 10.696], [2.731, 5.566, 5.754], [7.87, 2.889, 6.022], [7.21, 2.81, 3.488]], "Si": [[6.885, 5.729, 7.264], [7.202, 9.904, 5.866], [3.703, 8.229, 1.463], [1.141, 5.424, 5.498], [2.855, 10.894, 9.287], [5.055, 5.612, 1.039], [4.384, 9.436, 7.183]], "Ta": [[7.697, 6.362, 10.191], [2.331, 3.762, 1.905], [10.717, 8.209, 4.39], [6.4, 7.863, 3.552], [4.448, 0.54, 1.176], [10.969, 10.862, 10.56], [5.127, 3.147, 3.215], [10.825, 5.827, 8.711], [3.064, 9.758, 4.094], [10.026, 5.415, 1.91], [0.536, 2.141, 4.712], [7.625, 4.434, 4.557], [3.465, 1.512, 6.215], [9.984, 9.335, 7.629], [6.874, 2.524, 7.51], [7.787, 1.586, 10.93]], "Ti": [[0.971, 2.244, 7.864], [3.78, 6.16, 7.08], [9.021, 8.187, 1.261], [9.99, 0.175, 2.404]]}}, "run_times": ["melt and quench on the learned potential PET-MAD-S 1.6 (with VASP's single points, to correct its pressure), 6 runs (96 to 99 atoms): 6,638 to 7,207 s each on 4 vCPUs (AMD EPYC).", "r²SCAN+rVV10 relaxation in VASP, 6 runs (96 to 99 atoms): 743 to 1,677 s each on 16 vCPUs (AMD EPYC, Intel Xeon).", "r²SCAN response to a field in VASP, 4 runs (96 to 99 atoms): 965 to 2,321 s each on 16 vCPUs (AMD EPYC, Intel Xeon).", "r²SCAN+rVV10 force constants in VASP, 4 runs (96 to 99 atoms): 542 to 884 s each on 16 vCPUs (AMD EPYC).", "r²SCAN+rVV10 elastic constants in VASP, 6 runs (96 to 99 atoms): 1,264 to 1,607 s each on 16 vCPUs (AMD EPYC).", "HSE06 levels in VASP, 4 runs (96 to 99 atoms): 148 to 257 s each on 16 vCPUs (AMD EPYC).", "r²SCAN optical spectrum in VASP, 4 runs (96 to 99 atoms): 462 to 820 s each on 16 vCPUs (AMD EPYC).", "r²SCAN response to a field in VASP (again, by damped steps, as the Born charges had missed their sum rule) (96 atoms): 2,369 s on 16 vCPUs (AMD EPYC)."]}